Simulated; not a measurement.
{"formula": "BiGa2S4", "space_group": "P4/nnc", "property": "spin–orbit splittings at the band edges", "method": {"name": "r²SCAN with spin–orbit coupling", "program": "dft", "known_error": "In our tests on 11 semiconductors with no atom heavier than tellurium, r²SCAN's split-off energies were typically 5% under the measured ones (in Carrier and Wei, arXiv:cond-mat/0403409), while its gaps are usually too narrow, and its spin splittings have had only one test against measurement (Sakano et al., arXiv:1205.3005)."}, "notes": ["The bands, and so the gap, were made self-consistent with spin–orbit coupling, with no atom moved.", "The crystal has an inversion, which with time reversal keeps every level twofold, so no band's spins are split.", "Coordinates of k are in the reciprocal axes of the conventional cell.", "The remaining notes are on the crystal's structure and ground state.", "Without spin–orbit coupling, the gap in r²SCAN of a compound of Pb, Bi or Po can be far wider than the real one, as it is in PbTe and Bi₂Te₃.", "With spin–orbit coupling a gap in r²SCAN is usually too narrow, so it needn't be nearer the real one than the gap without."], "structure": {"origin_choice": 2, "cell": {"a": 7.594, "c": 12.115}, "sites": [["Bi", "4e", 0.25, 0.25, 0.1201], ["Ga", "4c", 0.25, 0.75, 0.75], ["Ga", "4d", 0.25, 0.75, 0], ["S", "16k", 0.0891, 0.5903, 0.6252]], "relaxed_in": "r²SCAN", "starting_structure": "a calculated one from the Materials Project"}, "values": {"r²SCAN_gap_without_the_coupling_eV": 2.89, "r²SCAN_gap_with_the_coupling_eV": 2.05, "valence_top_at": "near k = (0.5, 0.5, 0.48)", "conduction_bottom_at": "near k = (0.16, 0.16, 0)", "valence_spin_splitting_meV": 0, "valence_spin_splitting_coefficient_α_eV_Å": 0, "conduction_spin_splitting_meV": 0, "conduction_spin_splitting_coefficient_α_eV_Å": 0}, "ground_state": {"method": "r²SCAN", "program": "dft", "energy_above_hull_meV_per_atom": 0, "magnetic_order": "none"}, "notes_on_the_results": {"notes": ["Without the coupling, neither edge is a threefold level that lies clear of the other bands, so no split-off energy is given."]}, "run_times": {"this_property": ["r²SCAN+SOC single point with band energies (28 atoms, 18 k-points, with a search for the band edges): 19 min on 16 vCPUs (AMD EPYC)."]}}